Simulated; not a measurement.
{"what": "the F 1s, Ga 2p and O 1s XPS lines at a defect", "defect": "a vacancy of O", "passivant": "2 F", "place": "0.6 Å into the amorphous In₃GaZn₂O₈ from interface 2, amorphous In₃GaZn₂O₈ over amorphous Al₂O₃", "stack": "amorphous Al₂O₃ on amorphous In₃GaZn₂O₈", "model": "The clean cell has 270 atoms and is 11.0 × 11.0 Å in the plane. It repeats 15 Å of amorphous In₃GaZn₂O₈ and 12 Å of amorphous Al₂O₃, with no vacuum. The periodic stack has 15 Å of amorphous In₃GaZn₂O₈ and 12 Å of amorphous Al₂O₃, with two abrupt interfaces and no hydrogen. Both glasses were melted and quenched together, with walls to keep their cations from mixing, on the learned potential NEP89, and then annealed on the learned potential PET-MAD, while a restraint kept the layers from polarising along the normal. This one was chosen from 8 that r²SCAN relaxed, by their energies, gaps, built-in fields and odd coordinations. It was quenched as InGaZnO₄, and In then replaced half of the Ga, evenly in depth and on the sites with more neighbours. r²SCAN aged it by keeping whichever of 882 local disturbances lowered it, and relaxed its atoms and its period at a fixed area. The glass rearranged on that replacement, with atoms moving by up to 2.1 Å, so a site may have other neighbours than in the InGaZnO₄ stack. It is one model of many possible local structures.", "method": "XPS binding energies by ΔSCF in VASP 6.6.1, with plane waves to 420 eV and PAW potentials, in the screened hybrid HSE06, the meta-GGA r²SCAN and the GGA PBEsol, each self-consistent. A binding energy is the total energy with one core electron taken from one atom, less the ground state's, with the atoms held. The valence electrons relax about the hole. The hole is spherical and has no spin, and the other core electrons are frozen, so there are no multiplets, spin–orbit splittings, satellites or widths. The structures were relaxed beforehand in our DFT code's HSE06. The runs have the one k-point (¼, ¼, ¼). The electron leaves the cell, and the hole's periodic images are removed by this study's own solution of Komsa and Pasquarello's model, with the layers' calculated optical permittivities. That leaves a lone hole at its nearest interface, with the thick layer on each side going on for ever, and with any layer of under 8.5 Å between them as it is. No layer has free carriers. The defect has the lowest form that a search found near its site, from starts that were built by rule or proposed by learned potentials. It's named as it was built, and its bonds show what it became. Only a few of the added and near atoms have a hole. Most near ones were picked for a bond to an added atom or for the largest change of their potential in our DFT code, so they aren't typical. Each charge has the spin that a search for lower electronic states found in our DFT code, and keeps it with the hole. Of the charges that stayed at the defect, those given are up to three that HSE06 has lowest as the Fermi level crosses the upper half of the gap of amorphous In₃GaZn₂O₈, with the one at its top, and the neutral one of a bare O vacancy. None under −4 was tried, and those over +4 only for some impurities and added protons. The defect's own images are removed by that model too, with static permittivities, and its cell is lined up with the clean stack at the far atoms. The PAW files are Al_GW, F, Ga_d, In_d, O and Zn. VASP's warning from BRMIX comes once, as a charged cell's run starts from neutral atoms' densities, and is harmless there. Where mixing didn't settle, a run went on by direct minimisation, and any error from FEXCP is that first try's.", "known_errors": "Against measurements, this study's HSE06 values (r²SCAN's at metals) were off on average by 0.32 eV (28.4%) in 55 shifts of atoms at interfaces or defects (with the right sign in 50 of the 51 of 0.3 eV or more), 0.33 eV (12.1%) in 16 shifts between layers (with the right sign in 16 of the 16 of 0.3 eV or more) and 0.42 eV (42% of a typical shift of 1 eV) in 38 lines counted from another element's or from a metal's Fermi level. Our marks are 25% with nine right signs in ten for each of the first two groups, and 0.5 eV for the third. By those, the first misses. Without GeO₂'s values, whose miss led us to change Ge's PAW file, the first group was 0.29 eV (26.6%) off, and the first misses. 49 more measured values have no calculated one. A measured peak's assignment to a bonding is itself often inferred, and some were measured on another shell, as Ga's and Ge's 3d. Of the shifts in the first two groups, Ga's 6 were 0.39 eV (55%) off, too small; O's 12 were 0.50 eV (32.1%) off. As a test of the frozen core, HSE06's shifts between gas molecules were set against all-electron ΔSCF in PySCF: F 1s was, on average over 9 shifts, 0.05 eV (3%) off, mostly too large; Ga 2p was, on average over 2 shifts, 0.08 eV (5%) too large; O 1s was, on average over 15 shifts, 0.02 eV (1%) off. In r²SCAN, a cell of twice the area moved six shifts in three clean stacks by up to 0.04 eV (4% of a shift of 1 eV), and a 4 × 4 mesh of k-points by up to 0.01. A shift between two layers includes this model's interface dipole. Its error can only be judged from the band offsets, which have the functional's own error too. Over this study's defects the size checks average 0.02, 0.03 and 0.07 eV at charges 0, ±1 and ±2 (about 9, 3 and 6% of the initial-state changes), though far-reaching forms have none. At ±3 and ±4, where few have one, the correction for the defect's images averages 0.4 eV (25%). No higher charge has one, so those are the least sure. ", "conventions": "A shift is positive where the binding energy is higher, and counts from a layer's mean line in the clean stack: Ga 2p and O 1s from that of the amorphous In₃GaZn₂O₈ and O 1s from that of the amorphous Al₂O₃. A mean line is that of the layer's regular inner atoms, with their mean initial state and the mean screening of up to three of them. A shift's initial-state part is that of the core's Kohn–Sham level in the ground state, and its final-state part is the rest, which comes from how the hole is screened. Where both layers have an element, each atom's shift counts from the layer in which it lies. No shift between the two layers is given, since this model's interface dipole is probably far from a real stack's. Each binding energy is calculated as a difference from the same line in a gas, and put on an absolute scale by the measured F 1s at 694.23 eV in HF (as given in Huang, J. Chem. Theory Comput., 20, 7990, 2024) and O 1s at 539.9 eV in H₂O (as given in Huang, J. Chem. Theory Comput., 20, 7990, 2024). A shift uses no measured value. The valence edge of amorphous In₃GaZn₂O₈ is its bulk's, at the layer's middle in the clean stack, in each functional's own bands, and a crystal's includes spin–orbit coupling. Its distance from this cell's last filled level is our DFT code's, with r²SCAN's for PBEsol. A measurement from the Fermi level is higher by that level's height over the edge. An IAO charge is an atom's charge in our DFT code's intrinsic atomic orbitals, in HSE06, without the hole. Atoms keep their numbers in the clean stack. A depth counts from the plane that divides two layers, which an interface's own atoms can lie on either side of. Interface 1 is amorphous In₃GaZn₂O₈ under amorphous Al₂O₃. Interface 2 is amorphous In₃GaZn₂O₈ over amorphous Al₂O₃. Added atoms follow the last. A change is an atom's binding energy with the defect, less its own in the clean stack. Places in Å count from the defect's centre, with z across the layers.", "mean_lines_of_the_clean_stack": [{"line": "Ga 2p", "layer": "amorphous In₃GaZn₂O₈", "inner_atoms": 6, "of_which_a_hole_counts_in_the_mean": 3, "shift_eV": "the zero", "Ga 2p binding energy from the valence edge of amorphous In₃GaZn₂O₈, less that of gaseous GaCl₃ from the vacuum, eV": {"HSE06": -10.93, "r²SCAN": -10.17, "PBEsol": -9.94}, "standard_deviation_of_their_initial_state_shifts_in_PBEsol_eV": 0.24, "slope_of_the_layer's_initial_state_shifts_along_z_in_PBEsol_eV_per_nm": 0.07, "part of the line that is screening by the other layers, in the continuum model, eV": 0.04}, {"line": "O 1s", "layer": "amorphous In₃GaZn₂O₈", "inner_atoms": 47, "of_which_a_hole_counts_in_the_mean": 3, "shift_eV": "the zero", "O 1s binding energy from the valence edge of amorphous In₃GaZn₂O₈, eV": {"HSE06": 527.79, "r²SCAN": 528.61, "PBEsol": 528.94}, "standard_deviation_of_their_initial_state_shifts_in_PBEsol_eV": 0.36, "slope_of_the_layer's_initial_state_shifts_along_z_in_PBEsol_eV_per_nm": 0.07, "part of the line that is screening by the other layers, in the continuum model, eV": 0.03}, {"line": "O 1s", "layer": "amorphous Al₂O₃", "inner_atoms": 37, "of_which_a_hole_counts_in_the_mean": 3, "shift_eV": "the zero", "standard_deviation_of_their_initial_state_shifts_in_PBEsol_eV": 0.4, "slope_of_the_layer's_initial_state_shifts_along_z_in_PBEsol_eV_per_nm": 0.36, "part of the line that is screening by the other layers, in the continuum model, eV": -0.06}], "the_same_atoms_in_the_clean_stack": [{"atom": "Ga5", "place": "1.0 Å into the amorphous In₃GaZn₂O₈ from interface 2", "bonds_angstrom": {"O257": 1.909, "O121": 1.916, "O135": 1.943, "O89": 1.966, "O96": 2.125}, "iao_charge": 1.07, "Ga 2p shift, eV": {"HSE06": 0.39, "r²SCAN": 0.37, "PBEsol": 0.35}, "parts_of_PBEsol's_shift_eV": {"initial_state": 0.24, "final_state": 0.11}}, {"atom": "O194", "place": "1.4 Å into the amorphous Al₂O₃ from interface 2", "bonds_angstrom": {"Al177": 1.765, "Al181": 1.779, "Al160": 1.786}, "bond_angles_degrees": [109, 125, 126], "iao_charge": -0.91, "O 1s shift, eV": {"HSE06": 0.69, "r²SCAN": 0.68, "PBEsol": 0.62}, "parts_of_PBEsol's_shift_eV": {"initial_state": 0.53, "final_state": 0.09}}], "with_the_defect": [{"charge": "0", "net_spin_moment_mu_B": 0, "Fermi levels at which our DFT code's HSE06 has it lowest of the charges that stayed at the defect, in eV over the valence edge of amorphous In₃GaZn₂O₈ where that layer comes nearest, in a gap of 2.26 eV": [0.0, 2.26], "place": "0.7 Å into the amorphous In₃GaZn₂O₈ from interface 2", "new_bonds_angstrom": {"Ga5–F272": 1.95, "In32–F271": 2.12, "O73–Al181": 2.23, "Al181–F271": 1.81, "Al181–F272": 1.83}, "atoms_with_a_hole": [{"atom": "F271", "which": "added", "place": "0.8 Å into the amorphous In₃GaZn₂O₈ from interface 2", "bonds_angstrom": {"Al181": 1.805, "In32": 2.118}, "bond_angles_degrees": [128], "iao_charge": -0.52, "F 1s binding energy from the valence edge of amorphous In₃GaZn₂O₈, eV": {"HSE06": 682.78, "r²SCAN": 683.69, "PBEsol": 683.77}}, {"atom": "F272", "which": "added", "place": "0.7 Å into the amorphous In₃GaZn₂O₈ from interface 2", "bonds_angstrom": {"Al181": 1.833, "Ga5": 1.953}, "bond_angles_degrees": [133], "iao_charge": -0.5, "F 1s binding energy from the valence edge of amorphous In₃GaZn₂O₈, eV": {"HSE06": 682.89, "r²SCAN": 683.81, "PBEsol": 683.89}}, {"atom": "Ga5", "which": "bonded to the added F", "place": "1.1 Å into the amorphous In₃GaZn₂O₈ from interface 2", "bonds_angstrom": {"O257": 1.889, "O96": 1.939, "O121": 1.939, "F272": 1.953, "O89": 2.011}, "iao_charge": 1.09, "Ga 2p shift, eV": {"HSE06": 0.73, "r²SCAN": 0.7, "PBEsol": 0.63}, "parts_of_PBEsol's_shift_eV": {"initial_state": 0.47, "final_state": 0.16}, "change_eV": {"HSE06": 0.34, "r²SCAN": 0.33, "PBEsol": 0.28}, "parts_of_PBEsol's_change_eV": {"initial_state": 0.23, "final_state": 0.05}}, {"atom": "O194", "which": "2.9 Å from the defect's centre", "place": "1.6 Å into the amorphous Al₂O₃ from interface 2", "bonds_angstrom": {"Al177": 1.737, "Al160": 1.76, "Al181": 1.84}, "bond_angles_degrees": [101, 127, 130], "iao_charge": -0.92, "O 1s shift, eV": {"HSE06": 0.1, "r²SCAN": 0.09, "PBEsol": 0.07}, "parts_of_PBEsol's_shift_eV": {"initial_state": -0.07, "final_state": 0.14}, "change_eV": {"HSE06": -0.59, "r²SCAN": -0.59, "PBEsol": -0.55}, "parts_of_PBEsol's_change_eV": {"initial_state": -0.6, "final_state": 0.05}}], "near_atoms_angstrom": {"F271": [-0.65, 0.99, 0.12], "F272": [0.95, -0.73, -0.01], "Al181": [0.59, 0.66, -1.15], "O73": [-0.77, -0.81, -2.13], "Ga5": [0.01, -2.39, 0.41], "In32": [-2.52, 0.04, 0.4], "O114": [1.71, 1.96, -0.6], "O194": [1.67, -0.28, -2.31], "O257": [-1.84, -2.12, 0.61], "O208": [-0.4, 1.72, -2.27], "O121": [0.6, -1.9, 2.19], "O256": [-1.97, -0.16, 2.4], "Al160": [0.67, -1.7, -2.59], "Al166": [-1.73, 0.56, -2.62], "O89": [0.74, -2.99, -1.37], "O209": [-3.1, 0.7, -1.54], "Zn48": [2.57, -1.75, 2.03], "Zn46": [0.95, 3.59, 0.08], "O109": [-2.72, 2.31, 1.09], "In35": [-1.56, 2.02, 2.8], "O93": [3.38, -2.36, 0.37]}, "PBEsol's initial-state changes of the near atoms' lines, with no hole, eV": {"Al181 2p": 0.26, "O73 1s": 0.69, "Ga5 2p": 0.23, "In32 3d": 0.11, "O114 1s": -0.32, "O194 1s": -0.6, "O257 1s": 0.28, "O208 1s": -0.55, "O121 1s": 0.02, "O256 1s": 0.01, "Al160 2p": 0.39, "Al166 2p": 0.12, "O89 1s": -0.04, "O209 1s": 0.05, "Zn48 2p": 0.04, "Zn46 2p": -0.05, "O109 1s": -0.31, "In35 3d": -0.09, "O93 1s": 0.0}}], "agreement_of_the_functionals_on_the_changes": {"margin": 0.1, "all methods": {"on_each_atom's_sign": {"agree": 2, "disagree": 0}, "on_each_pair's_order": {"agree": 1, "disagree": 0}}, "r²SCAN against HSE06": {"on_each_atom's_sign": {"agree": 2, "disagree": 0}, "on_each_pair's_order": {"agree": 1, "disagree": 0}, "mean_difference": -0.005, "mean_absolute_difference_as_percent_of_the_mean_size": 1.1, "mean_absolute_difference_in_changes_between_atoms_as_percent_of_their_mean_size": 1.1}, "PBEsol against HSE06": {"on_each_atom's_sign": {"agree": 2, "disagree": 0}, "on_each_pair's_order": {"agree": 1, "disagree": 0}, "mean_difference": -0.01, "mean_absolute_difference_as_percent_of_the_mean_size": 10.8, "mean_absolute_difference_in_changes_between_atoms_as_percent_of_their_mean_size": 10.8}}, "median minutes for one hole on 32 CPUs, with each functional starting from the last one's orbitals": {"PBEsol": 5.4, "r²SCAN": 5.2, "HSE06": 51.1}, "run_times": ["single points of the ground state in VASP, in PBEsol, then r²SCAN, then HSE06, 2 runs (270 to 271 atoms): 5,388 to 6,423 s each on 32 vCPUs (AMD EPYC).", "single points with a core hole in VASP, in PBEsol, then r²SCAN, then HSE06, 15 runs (270 to 271 atoms): 2,311 to 5,090 s each on 32 vCPUs (AMD EPYC, Intel Xeon)."]}